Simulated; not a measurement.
{"formula": "Y6SbP3S2", "space_group": "C2/m", "property": "relaxed structure and formation energy", "method": {"name": "r²SCAN", "program": "dft", "known_error": "On compounds other than oxides and halides in our tests, it missed measured formation enthalpies by 0.06 eV per atom and volumes by 1.6% on average. Its competing phases and elements may have used any of our builds. Put on one zero, their energies agreed within 0.13 meV per atom in nine of ten, but about one magnetic run in fifty ended in another state."}, "notes": ["A learned potential took the relaxation's first steps, and DFT finished it. No distortion of lower symmetry was looked for, except any that an order of spins or orbitals brings, so the crystal may be unstable against one.", "The values with spin–orbit coupling rest on a further run, with no atom moved. All the others leave it out.", "The hull is built from a list of measured and predicted phases of these elements, in the same method. Most of those were relaxed by a learned potential and then loosely by DFT, which in a few left the potential's cell as it was.", "In our tests the cohesive energies of 22 transition metals missed by 0.4 eV per atom on average, and a compound carries its elements' errors in proportion.", "The states at the Fermi level are averaged over about 0.1 eV.", "A label such as Y1 counts that element's sites, in the structure's order.", "Our list of phases has no other structure of this formula, so none was compared."], "values": {"formation_energy_eV_per_atom": -1.945, "energy_above_hull_meV_per_atom": 42, "cohesive_energy_eV_per_atom": 5.56, "band_gap_eV": 0.0, "states_at_fermi_level_per_eV_per_atom": 0.28, "unenhanced_sommerfeld_coefficient_mJ_per_K2_per_mol_of_atoms": 0.66, "density_g_per_cm3": 4.78, "volume_Å3_per_atom": 23.52, "magnetic_order": "none", "formation_energy_with_spin_orbit_eV_per_atom": -1.946, "band_gap_with_spin_orbit_eV": 0.0, "states_at_fermi_level_with_spin_orbit_per_eV_per_atom": 0.28, "dimensions_of_bonding": 3, "is_polar": false, "nearest_neighbours_Å": {"Y–P": 2.75, "Y–S": 2.84, "Y–Sb": 2.97}, "neighbours": {"Y1": "3 P (2 at 2.82 and 1 at 2.84 Å) and 3 S (1 at 2.84 and 2 at 2.89 Å) [YP₃S₃ octahedron]", "Y2": "3 P (1 at 2.75 and 2 at 2.85 Å), 2 S at 2.92 Å and 1 Sb at 2.98 Å", "Y3": "3 P (2 at 2.77 and 1 at 2.84 Å), 1 S at 2.93 Å and 2 Sb at 2.97 Å [YP₃S, with angles of 91, 92, 94 and 175°]", "Sb": "6 Y (4 at 2.97 and 2 at 2.98 Å) [octahedron, angles 86 to 94°]", "P1": "6 Y (4 at 2.77 and 2 at 2.84 Å)", "P2": "6 Y at 2.75 to 2.85 Å", "S": "6 Y at 2.84 to 2.93 Å"}, "shortest_distances_of_other_pairs_Å": {"Y–Y": 3.78}, "lowest_mixture_of_other_formulas": [{"formula": "Y3P2S", "space_group": "Immm", "share_of_atoms": 0.5, "formation_energy_eV_per_atom": -2.08, "structure_is_from": "OQMD"}, {"formula": "Y2PS", "space_group": "R-3m", "share_of_atoms": 0.333, "formation_energy_eV_per_atom": -2.142, "structure_is_from": "the Materials Project"}, {"formula": "YSb", "space_group": "Fm-3m", "share_of_atoms": 0.167, "formation_energy_eV_per_atom": -1.399, "structure_is_from": "the Materials Project"}], "energy_above_that_mixture_meV_per_atom": 42}, "structure": {"cell": {"a": 17.678, "b": 4.039, "c": 8.136, "beta": 103.7}, "sites": [["Y", "4i", 0.1652, 0, 0.5888], ["Y", "4i", 0.1734, 0, 0.0803], ["Y", "4i", 0.4989, 0, 0.267], ["Sb", "2a", 0, 0, 0], ["P", "2c", 0, 0, 0.5], ["P", "4i", 0.3336, 0, 0.1695], ["S", "4i", 0.3304, 0, 0.6621]], "relaxed_in": "r²SCAN", "before_relaxation": {"source": "a calculated one from the Alexandria database", "space_group": "C2/m", "cell": {"a": 17.694, "b": 4.046, "c": 8.139, "beta": 103.67}, "sites": [["Y", "4i", 0.1652, 0, 0.5891], ["Y", "4i", 0.1739, 0, 0.0807], ["Y", "4i", 0.4992, 0, 0.268], ["Sb", "2a", 0, 0, 0], ["P", "2c", 0, 0, 0.5], ["P", "4i", 0.3341, 0, 0.1693], ["S", "4i", 0.3305, 0, 0.6621]]}}, "notes_on_the_results": {"notes": ["Through its 3 P and 3 S, Y1 shares edges with 12 Y, and corners with 6 Y (Y–P/S–Y 178 to 180°). Through its 3 P and 2 S, Y2 shares edges with 8 Y, and corners with 9 Y (Y–P/S–Y 93 to 179°). Through its 3 P and 1 S, Y3 shares edges with 5 Y, and corners with 10 Y (Y–P/S–Y 93 to 180°). That count leaves out Sb.", "The formation energy is relative to hcp Y (ferromagnetic in r²SCAN, unlike the real metal; the moments lower that metal by about 40 meV per Y atom), rhombohedral Sb, black P (measured enthalpies usually start from red P or else from white P, which lies higher) and orthorhombic S₈.", "No lower state came from starting with parallel spins."]}, "run_times": {"relaxation_and_ground_state": ["The learned potential PET-MAD, first guess at the structure, which DFT may not use (12 atoms): 18 s on 4 vCPUs (AMD EPYC).", "r²SCAN single point, 2 runs (12 atoms): 21 s (135 k-points, light settings) and 24 s (36 k-points, spin-polarised) on 4 vCPUs (Intel Xeon).", "r²SCAN single point, 3 runs (12 atoms): from 7 s (135 k-points, spin-polarised, light settings) to 11 s (288 k-points) on 16 vCPUs, summing to 28 s.", "r²SCAN relaxation (12 atoms, 135 k-points, 5 steps): 12 s on 16 vCPUs (Intel Xeon).", "r²SCAN single point with band energies (12 atoms, 160 k-points, bands at 225 k-points): 10 s on 16 vCPUs (AMD EPYC).", "r²SCAN single point with density of states (12 atoms, 80 k-points, 640-point k-mesh for the density of states): 10 s on 16 vCPUs (AMD EPYC).", "r²SCAN+SOC single point with density of states (12 atoms, 80 k-points, 640-point k-mesh for the density of states): 37 s on 16 vCPUs (AMD EPYC).", "Together these used 30 vCPU-minutes."]}}